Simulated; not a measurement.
{"formula": "FeSn2F6", "space_group": "P2_1/c", "property": "magnetic ground state among collinear orders", "method": {"name": "r²SCAN+U (U = 2.5 eV on Fe)", "program": "dft", "known_error": "On oxides and halides with a U in our tests, it told rightly whether a magnet has a net moment or is an antiferromagnet in 158 of 184, missed measured ordered moments by 0.3 μB on average, and gave an order to 10 of 11 that really have none. Its competing phases and elements may have used any of our builds. Put on one zero, their energies agreed within 0.13 meV per atom in nine of ten, but about one magnetic run in fifty ended in another state."}, "notes": ["The moments are spins alone, and a site's is that within a sphere whose radius is about 0.4 of its atom's shortest bond.", "A label such as F2 counts that element's sites, in the structure's order.", "The values with spin–orbit coupling rest on a further run, with no atom moved and the spins started along c. All the others leave it out.", "In our tests on five chlorides and bromides, the gap in r²SCAN with a U was up to 1.5 eV too narrow. We have tested no fluoride, whose gap may be several eV too narrow."], "caution": "Some of these results are doubtful; see the notes after them.", "values": {"magnetic_order": "antiferromagnetic", "kind_of_order_is_decided_in_this_method": false, "net_moment_μB_per_formula_unit": 0.0, "site_moments_μB": {"Fe": [3.47, -3.47], "F2": [0.04, -0.04]}, "with_spin_orbit": {"sizes_of_spin_moments_μB": {"Fe": 3.47}}, "without_it_on_the_same_k_points": {"sizes_of_spin_moments_μB": {"Fe": 3.47}}, "list_of_orders": [{"order": "the ground state's order (spins opposed in none of the Fe–Fe pairs at 5.68 Å and all at 6.06 Å)", "energy_meV_per_magnetic_atom": -0.3}, {"order": "spins opposed in all of the Fe–Fe pairs at 5.68 Å and all at 6.06 Å", "energy_meV_per_magnetic_atom": -0.3}, {"order": "spins opposed in all of the Fe–Fe pairs at 5.68 Å and half at 6.06 Å", "energy_meV_per_magnetic_atom": -0.2}, {"order": "spins opposed in all of the Fe–Fe pairs at 5.68 Å and none at 6.06 Å", "energy_meV_per_magnetic_atom": -0.2}, {"order": "parallel spins", "energy_meV_per_magnetic_atom": 0}]}, "structure": {"cell": {"a": 5.681, "b": 7.843, "c": 9.237, "beta": 123.97}, "sites": [["Fe", "2a", 0, 0, 0], ["Sn", "4e", 0.2807, 0.1265, 0.7489], ["F", "4e", 0.1945, 0.1158, 0.2443], ["F", "4e", 0.2891, 0.6914, 0.605], ["F", "4e", 0.308, 0.131, 0.9849]], "relaxed_in": "r²SCAN+U (U = 2.5 eV on Fe)", "starting_structure": "a calculated one from the Alexandria database"}, "ground_state": {"method": "r²SCAN+U", "program": "dft", "energy_above_hull_meV_per_atom": 35}, "notes_on_the_results": {"notes": ["By their coarse meshes of k-points, the list's energies can be several meV off.", "The lowest orders that were compared lie within 1 meV per magnetic atom of each other, so in this method the crystal would order only below about 10 K, if at all, unless other pairs of spins couple more strongly.", "The magnetic order is undecided, since the lowest states are too close to rank with confidence. One of them has a net moment of 4.0 μB per formula unit, and the values are for another. Spins are parallel out to 5.68 Å, and opposed in all of the Fe–Fe pairs at 6.06 Å and in all at 6.30 Å. The spins form alternating (010) layers, 3.9 Å apart.", "This is the lowest state found from 12 collinear starts. The list's distances and energies, per Fe, are from rougher runs with fewer k-points, on the structure relaxed from parallel spins. With the full k-points, and relaxed only where that promised a gain, this state lies 0.3 meV per Fe below parallel spins. Relaxing this order promised next to no gain, so its structure is the one to which the parallel start relaxed. The list leaves out further states, from −0.2 up.", "The electrons with a U may settle in several states, and this is the lowest that a search found in this cell."]}}